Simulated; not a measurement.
{"formula": "RbU(SO4)2", "space_group": "P6_3/mmc", "property": "a calculation that gave no result", "of": {"calculation": "a slab", "settings": {"faces": 3, "most_electrons": 3000, "hybrid_electrons": 1650, "states": true, "thickness": 12, "hybrid": true}, "face": "(2 1 -3 0)", "cut": "1 of 2"}, "method": {"name": "a slab, for the crystal as relaxed in r²SCAN+U (U = 1 eV on uranium)", "program": "dft"}, "notes": ["The remaining notes are on the crystal's structure and ground state.", "A real form can lie above another if it is made at high pressure or temperature. DFT can also misrank two forms, as r²SCAN puts rutile above anatase, and hcp Co above bcc.", "The ground state's moments on uranium are the spins alone, without the orbital moments that spin–orbit coupling brings. The real moments on uranium, and their order, may be quite different, or they may vanish.", "In our tests on UO₂, CeO₂ and CeF₃, the gap in r²SCAN+U was about 1 to 3 eV too narrow (against the measured gaps in Chen and Kaltsoyannis, J. Phys. Chem. C 126, 11426, 2022; Lukens et al., Chemical Science, 2023; and Itoh et al., Journal of Luminescence, 2009).", "With spin–orbit coupling a gap in r²SCAN+U is usually too narrow, so it needn't be nearer the real one than the gap without.", "r²SCAN+U can choose the wrong magnetic order, or give one to a crystal that really has none."], "caution": "The crystal's structure or ground state is in some doubt; see the notes after the results.", "structure": {"cell": {"a": 5.325, "c": 14.1}, "sites": [["Rb", "2c", "1/3", "2/3", 0.25], ["U", "2a", 0, 0, 0], ["S", "4f", "1/3", "2/3", 0.5967], ["O", "4f", "1/3", "2/3", 0.009], ["O", "12k", 0.1819, 0.3638, 0.6312]], "relaxed_in": "r²SCAN+U (U = 1 eV on uranium)", "starting_structure": "a measured one from the Crystallography Open Database"}, "ground_state": {"method": "r²SCAN+U", "program": "dft", "energy_above_hull_meV_per_atom": 27, "magnetic_order": "ferromagnetic", "kind_of_order_is_decided_in_this_method": false}, "notes_on_the_results": {"notes": ["The slab of (2 1 -3 0) gave no values. A run needed more time or memory than it was given.", "The remaining notes are on the crystal's structure and ground state.", "Another structure of this formula, in space group P6_3/mmc too, with much the same sites, lies 6 meV per atom below the crystal.", "The magnetic order is undecided, since the lowest states are too close to rank with confidence.", "The gap depends on the order: in r²SCAN+U and on the same k-points, another state, with opposed spins and no net moment, has a gap that is 0.07 eV wider."]}, "run_times": {"this_calculation": ["The learned potential PET-OMat, first guess at the structure, which DFT may not use (24 atoms): 10 s on 4 vCPUs (Intel Xeon).", "The learned potential PET-OMat, screening and relaxations of candidate slabs, 5 runs: from 10 s (at most 96 atoms) to 13 min (at most 96 atoms, 8 faces) on 16 vCPUs, summing to 33 min.", "r²SCAN+U relaxation in a fixed cell, with its SCF unconverged, 6 runs (4 k-points, spin-polarised, cell with vacuum): from 25 min (120 atoms) to 54 min (144 atoms) on 32 vCPUs (Intel Xeon), summing to 4.2 h.", "r²SCAN+U relaxation in a fixed cell, out of memory, 3 runs (4 k-points, spin-polarised, cell with vacuum): from 10 s (120 atoms) to 18 s (144 atoms) on 32 vCPUs (Intel Xeon), summing to 45 s.", "r²SCAN+U single point, with its SCF unconverged, 4 runs (144 atoms, 8 k-points, spin-polarised, cell with vacuum): 64 to 95 min each on 32 vCPUs, summing to 5.5 h.", "r²SCAN+U single point, out of memory, 2 runs (144 atoms, 8 k-points, spin-polarised, cell with vacuum): 19 to 21 s each on 32 vCPUs (Intel Xeon).", "r²SCAN+U single point with band energies (24 atoms, 32 k-points, bands at 1 k-point, spin-polarised): 56 s on 4 vCPUs (Intel Xeon).", "HSE06 single point with band energies, 2 runs (24 atoms, 32 k-points, bands at 2 k-points, spin-polarised): 2.4 to 5.0 min each on 16 vCPUs (Intel Xeon).", "PBEsol+U single point, 6 runs (24 atoms, 9 k-points, spin-polarised): 8 to 87 s each on 4 vCPUs (AMD EPYC), summing to 4.0 min.", "PBEsol+U search for the lowest filling of the orbitals (24 atoms, 9 k-points, spin-polarised, light settings): 2.5 min on 4 vCPUs (AMD EPYC).", "Together these used 323 vCPU-hours."]}}